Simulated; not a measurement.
{"step": "SiHCl2* → SiHCl* + Cl*", "face": "ZrSi₂(021)", "about": "Part of a network of reactions for the thermal atomic layer deposition of ZrSi2 on itself. The slab was cut from the crystal at rev-vdW-DF2's lattice (a = 3.698, b = 14.789, c = 3.674 Å), and is 8.9 Å thick, with its lowest 56% of atoms held and Si outermost. In rev-vdW-DF2 it had the lowest surface energy, by only 2.8%, of 36 endings of 9 low-index faces that aren't polar, each in its smallest cell, at chemical potentials midway between those of the film's equilibria with its two neighbouring solids. In rev-vdW-DF2's tests of this slab with Cl, CO and an adatom, a finer k-mesh than the energies' moved an energy of adsorption by up to 0.02 eV (1.3%), a wider cell (where the site was the same) by 0.03 eV (2.3%), and more held layers by 0.10 eV (7.1%), where the percentages are of those energies' mean size. By rev-vdW-DF2's static energies this ending would take up more Si even at the film's Si-poor limit, so a lone fragment here binds to a face that would probably be partly covered.", "method": "Plane-wave PAW DFT in our DFT code. rev-vdW-DF2 made the structures and vibrations, from starts that learned potentials proposed, and r²SCAN+rVV10, optB88-vdW and RPBE are single points on those structures. optB88-vdW is close kin to rev-vdW-DF2, so their agreement shows little, and RPBE has no dispersion, so it binds large fragments too weakly. A star marks what is adsorbed. Each fragment is alone in its cell on a clean face, where a film that grows is crowded and rough. Energies are electronic, with no zero-point energy unless they say so. The slab is Zr18Si36, with its lowest 30 atoms held, in a cell of 0.92 nm² by 25 Å, with a dipole correction. Its k-mesh is 2×2 shifted for structures and 3×3 for energies, which are extrapolated from a Gaussian smearing of 0.2 eV. Each energy had a search for lower electronic states. rev-vdW-DF2's also tested for a magnet, and the other methods have spin only where it found one. Wavenumbers are with the slab held still, so by the reduced mass the stretch of a bond to one of its atoms is too low, by up to about half where that atom is much the lighter. Reactants and products are each at their lowest found, and apart, from runs that aren't among those timed here. Atoms count as bonded within 1.22 times the sum of their covalent radii plus 0.1 Å, and hollows of different stacking aren't told apart.", "search": "The learned potential PET-MAD began 18 scans and 40 guesses with the bonds half made, and refined the lowest, which it also tried at 24 other places. Another learned potential climbed from 32 copies of the lowest tops. DFT tried 2 of the lowest paths, and a lower one may exist. Moves between sites and conformers are taken to be faster than the step. One calculator jumped between all these structures, which is the likely cause of any warning on its trajectory's energy.", "known_errors": ["Against 15 barriers of small molecules on Ru, Rh, Ir and NiAl, derived from measurements (three are those of functionals that match molecular beams, one of them RPBE), the mean absolute error was 0.41 eV (46% of the mean size) in rev-vdW-DF2, 0.50 (55%) in r²SCAN+rVV10, 0.35 (39%) in optB88-vdW and 0.16 (18%) in RPBE. On average rev-vdW-DF2 put the 7 from the gas 0.56 eV (77%) too low, the 5 splittings on the surface 0.29 eV (31%) too low and the 3 recombinations 0.28 eV (22%) too high. In rev-vdW-DF2, 29 differences between them of over 0.2 eV (0.87 on average) were 58% off, and 86% had the right sign. So rev-vdW-DF2 missed our pass mark (0.2 eV and 25%, with differences under 50% off and 85% right in sign). RPBE met it. Trends between faces are barely tested. No measured case had a halogen, a precursor or a large ligand, or was on Mo or a silicide.", "A random 162 steps were searched again on PET-MAD alone, about three times as hard and from another seed. In rev-vdW-DF2 its top was over 0.1 eV lower (about 14% of a typical barrier) in 24, and that much higher in 11. Only 10 of the lower ones were converged saddles that lead to the products, and those were at most 0.5 eV lower.", "As a test of the program alone, VASP made r²SCAN+rVV10 single points on the same structures for 1099 steps of smaller fragments without spin. Its barriers differed from our DFT code's by a mean 0.004 eV (0.6% of their mean size), and by at most 0.03."], "outcome": "The top is a saddle that was converged on DFT's forces, with a negative curvature along its mode. DFT relaxations from its two sides gave the structures before and after it. Those could stop at 0.05 eV/Å, so either may be a shelf and no true minimum.", "top_above_the_reactants_eV": {"rev-vdW-DF2": 0.34, "r²SCAN+rVV10": 0.43, "optB88-vdW": 0.41, "RPBE": 0.53, "range": "0.19 eV, 44% of their mean size (0.09 eV without RPBE)"}, "reaction_energy_eV": {"rev-vdW-DF2": -0.6, "r²SCAN+rVV10": -0.68, "optB88-vdW": -0.54, "RPBE": -0.53, "range": "0.15 eV, 26% of their mean size (0.14 eV without RPBE)", "signs": "agree"}, "rates": {"about": "By transition-state theory, at kT/h over the highest in free energy of the top and the two sides, with no tunnelling, diffusion or count of equivalent paths. Where two fragments meet, a constant is per site, and is to be multiplied by both coverages. The adsorbate's atoms vibrate harmonically on a rigid slab, with imaginary modes and those under 50 cm⁻¹ raised to that, which understates the entropy of what is loosely bound.", "°C": [200, 300, 400], "forward": {"rev-vdW-DF2_zero_point_change_to_the_top_eV": -0.03, "rev-vdW-DF2_prefactor_over_the_top_at_300_°C_per_s": "1.1e+12", "log10_rate_constant_per_s": {"rev-vdW-DF2": [8.7, 9.3, 9.7], "r²SCAN+rVV10": [7.7, 8.5, 9.0], "optB88-vdW": [7.9, 8.7, 9.2], "RPBE": [6.6, 7.6, 8.3], "range": [2.1, 1.7, 1.4], "range_without_RPBE": [1.0, 0.8, 0.7]}}, "backward": {"rev-vdW-DF2_zero_point_change_to_the_top_eV": 0.0, "rev-vdW-DF2_prefactor_over_the_top_at_300_°C_per_s": "1.4e+12", "log10_rate_constant_per_s": {"rev-vdW-DF2": [2.2, 3.9, 5.2], "r²SCAN+rVV10": [0.4, 2.4, 3.8], "optB88-vdW": [2.0, 3.8, 5.0], "RPBE": [0.9, 2.9, 4.3], "range": [1.8, 1.5, 1.4], "range_without_RPBE": [1.8, 1.5, 1.4]}}}, "in_rev-vdW-DF2": {"apart": {"SiHCl2*": "Si to 1 Si and 1 Zr; H to 1 Zr", "Cl*": "Cl to 1 Si and 1 Zr", "SiHCl*": "Si to 2 Si and 1 Zr"}, "along_the_path": {"before": {"eV_against_the_top_on_the_structures_mesh": -0.04, "parting_Cl1–Si2_Å": 2.36, "bonded": "Cl to 1 Zr; Si to 2 Si and 2 Zr; H to 1 Zr"}, "top": {"eV_against_the_top_on_the_structures_mesh": 0.0, "parting_Cl1–Si2_Å": 2.69, "bonded": "Cl to 1 Si and 1 Zr; Si to 2 Si and 2 Zr; H to 1 Zr"}, "after": {"eV_against_the_top_on_the_structures_mesh": -0.83, "parting_Cl1–Si2_Å": 4.7, "bonded": "Cl to 1 Si and 1 Zr; Si to 2 Si and 2 Zr; H to 1 Zr"}}, "at_the_top": {"bonds_to_the_slab_Å": {"Cl1–Si(s)": [2.63], "Cl1–Zr(s)": [2.72], "Si2–Si(s)": [2.32, 2.4], "Si2–Zr(s)": [2.81, 3.23], "H3–Zr(s)": [2.02]}, "own_bonds_Å": {"Cl1–Si2": 2.69, "Si2–H3": 1.61, "Si2–Cl4": 2.07}, "bader_charge_e": -0.77, "bader_charges_e": {"Cl1": -0.62, "Si2": 1.17, "H3": -0.62, "Cl4": -0.71}, "work_function_eV": {"clean": 4.95, "with_it": 5.14}, "d_band_centre_of_the_bonded_atoms_when_clean_eV": 1.29, "largest_move_of_a_slab_atom_Å": 0.15, "wavenumbers_cm-1": "68i 65 82 123 163 174 217 297 540 557 1271 1488", "structure_Å": "Cl1 0.00 0.00 1.32; Si2 -1.08 -2.44 1.02; H3 -1.91 -3.80 0.70; Cl4 -1.34 -2.63 3.07; Zr(s) 0.51 -0.77 -1.24; Si(s) -0.13 1.97 -0.43; Zr(s) -1.62 -3.94 -1.30; Si(s) -2.36 -1.17 -0.43; Si(s) 0.95 -3.34 0.12"}}, "run_times": ["a search for a fragment's poses with the learned potential PET-MAD (58 atoms): 200 s on 16 vCPUs (AMD EPYC).", "a search for a step's saddles with the learned potential PET-MAD (58 atoms): 1,133 s on 16 vCPUs (Intel Xeon).", "rev-vdW-DF2 search for a saddle and its ends in our DFT code, with the learned potential PET-MAD choosing the steps (58 atoms): 619 s on 16 vCPUs (Intel Xeon).", "rev-vdW-DF2 relaxation of a slab in our DFT code (54 atoms): 18 s on 16 vCPUs (AMD EPYC).", "rev-vdW-DF2 single point on a slab in our DFT code, with a search for lower electronic states, 3 runs (54 to 58 atoms): 11 to 97 s each on 16 vCPUs (AMD EPYC).", "r²SCAN+rVV10 single point on a slab in our DFT code, with a search for lower electronic states, 2 runs (54 to 58 atoms): 76 to 105 s each on 16 vCPUs (AMD EPYC, Intel Xeon).", "optB88-vdW single point on a slab in our DFT code, with a search for lower electronic states, 2 runs (54 to 58 atoms): 31 to 50 s each on 16 vCPUs (AMD EPYC, Intel Xeon).", "RPBE single point on a slab in our DFT code, with a search for lower electronic states, 2 runs (54 to 58 atoms): 16 to 24 s each on 16 vCPUs (AMD EPYC, Intel Xeon).", "searches for saddles and their ends with a learned potential, and not DFT (58 atoms): 18 s on one shared H100.", "rev-vdW-DF2 force constants of an adsorbate by finite differences in our DFT code (58 atoms): 182 s on 16 vCPUs (AMD EPYC)."]}